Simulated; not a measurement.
{"formula": "Rb2Tl2Te2S", "space_group": "C2/m", "property": "plasma frequency and Fermi velocity", "method": {"name": "r²SCAN+rVV10", "program": "The DFT code and BoltzTraP2 26.3.1", "known_error": "In our tests on 28 metals, its plasma frequencies missed the measured ones by 13% in the median and were mostly too high, most of all in the magnets Fe and FeSn, at 1.7 and 2.6 times the measured."}, "notes": ["BoltzTraP2 interpolated the bands from 13002 irreducible k-points. The sums over the Fermi surface are at 300 K, without spin–orbit coupling. The plasma frequency is Drude's, unscreened. All electrons are taken to have one mean free path λ, which isn't calculated. Correlations that make electrons heavier are left out."], "caution": "Some of these results are doubtful; see the notes after them.", "structure": {"cell": {"a": 15.858, "b": 4.701, "c": 8.69, "beta": 124.41}, "sites": [["Rb", "4i", 0.4521, 0, 0.2088], ["Tl", "4i", 0.1914, 0, 0.2887], ["Te", "4i", 0.1652, 0, 0.6255], ["S", "2a", 0, 0, 0]], "relaxed_in": "r²SCAN+rVV10", "starting_structure": "a calculated one from the Alexandria database"}, "values": {"plasma_frequency_eV": 0.95, "rms_fermi_velocity_1e5_m_per_s": 4.13, "resistivity_times_mean_free_path_1e-16_ohm_m2": 257, "lowest_plasma_frequency_eV": 0.33, "highest_plasma_frequency_eV": 1.45, "resistivity_times_mean_free_path_along_best_axis_1e-16_ohm_m2": 118, "resistivity_times_mean_free_path_along_worst_axis_1e-16_ohm_m2": null}, "ground_state": {"method": "r²SCAN+rVV10", "program": "dft", "energy_above_hull_meV_per_atom": 49, "magnetic_order": "none"}, "notes_on_the_results": {"notes": ["The plasma frequency is 1.45 eV at 10° from the normal to the bc plane, 0.70 along b and 0.33 at 10° from c, with a root mean square of 0.95. On their own k-mesh, these sums have 0.077 states per eV and atom at the Fermi level.", "The resistivity times λ is 118 × 10⁻¹⁶ Ω m² at 9° from the normal to the bc plane, 400 along b and 1400 at 9° from c, with a harmonic mean of 257. A product of over 999 isn't given as a value, since it is only rough, and the k-mesh's noise can make it far too low.", "In this method it has few carriers, whose number rests on a slight overlap of the bands, so these figures are only rough."]}, "run_times": {"this_property": ["r²SCAN+rVV10 single point with band energies, 15 runs (7 atoms, 96 k-points): from 6 s (bands at 88 k-points) to 1.7 min (bands at 3,251 k-points) on 16 vCPUs, summing to 10 min.", "BoltzTraP2, band interpolation and Boltzmann transport, 4 runs (7 atoms, 2 bands): from 2 s (88 irreducible k-points) to 9 s (1,566 irreducible k-points) on 4 vCPUs (AMD EPYC), summing to 16 s.", "BoltzTraP2, band interpolation and Boltzmann transport, 2 runs (7 atoms, 2 bands): 46 s (4,591 irreducible k-points) and 7.0 min (13,002 irreducible k-points) on 32 vCPUs (AMD EPYC).", "Together these used 6.9 vCPU-hours."]}}